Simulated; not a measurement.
{"formula": "Nd2Fe15Co2", "space_group": "R-3m", "property": "Bader charges", "method": {"name": "r²SCAN, with Bader's analysis of the density", "program": "our DFT code", "known_error": "In our tests on ten compounds of lanthanides with 4f in the core, our DFT code's charge on the lanthanide was 0.03 to 0.08 e higher than VASP's, and no other element's differed by more."}, "notes": ["Sites are numbered by element in the order of the structure's list, and are given only where an element's atoms differ by 0.05 e or more.", "A Bader charge is not an oxidation state: in a salt it's usually smaller, and in an alloy it also counts how the atoms share the space.", "Our own script averages the atoms' charges, and gives any maximum of the density on a bond between two like atoms of a non-metal or metalloid to those atoms.", "Electrons between the atoms, as in an electride, count as an atom's unless the density has a maximum there.", "The remaining notes are on the crystal's structure and ground state.", "Nd is calculated as trivalent, with its 4f electrons held in the core, so their moment and levels are left out. Its PAW file is pslibrary's, regenerated with an added f projector that was set by agreement with VASP.", "r²SCAN puts the magnetic metals Cr, Fe and Co too low in energy beside many of their compounds, so one that has been made can seem unstable, most of all where that element is among its competing phases.", "r²SCAN can give a metal moments that are too large, or that the real one lacks, and can choose the wrong order."], "values": {"mean_charges_e": {"Nd": 1.45, "Fe": -0.17, "Co": -0.14}, "charges_of_unlike_sites_e": {"Fe1": -0.21, "Fe2": -0.12, "Fe3": -0.21}, "mean_basin_volumes_Å3": {"Nd": 18.4, "Fe": 13.6, "Co": 13.0}}, "structure": {"cell": {"a": 8.582, "c": 12.562}, "sites": [["Nd", "6c", 0, 0, 0.3401], ["Fe", "9d", 0.5, 0, 0.5], ["Fe", "18f", 0.2916, 0, 0], ["Fe", "18h", 0.1637, 0.8363, 0.1749], ["Co", "6c", 0, 0, 0.0925]], "relaxed_in": "r²SCAN", "starting_structure": "a calculated one from the Materials Project"}, "ground_state": {"method": "r²SCAN", "program": "our DFT code", "energy_above_hull_meV_per_atom": 110, "magnetic_order_without_4f_moments": "ferromagnetic"}, "run_times": {"this_property": ["Our DFT code, r²SCAN single point with Bader charges (19 atoms, 400 k-points, spin-polarised): 75 s on 16 vCPUs (AMD EPYC)."]}}